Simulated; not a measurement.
{"material": "amorphous SiO₂/largely crystalline HfO₂ with an oxide layer of 75% Eu and 25% U", "family": "dipole layers between amorphous silica and largely crystalline hafnia", "design": {"dopant": "Eu", "codopant": "U", "share": 25}, "added_cations_1e14_per_cm2": {"Eu": 5.44, "U": 1.81}, "method": "Learned potentials made this structure. NEP89 quenched the two films, and PET-MAD relaxed them, and then, with every mass set to 25 u, melted the middle of the stack at 5000 K, held it at 3200 K for 4.5 ps, cooled it to 1400 K in 9 ps and then to 100 K, and relaxed it. r²SCAN in VASP at 420 eV (PAW, Γ point, dipole correction) then relaxed it for up to 12 steps, towards 0.12 eV/Å. Atoms tagged 0 stayed where the potentials put them, and those tagged 2 moved as one body. A threshold shift is the vacuum step of a blank, which is the same stack with a layer of HfO₂, less this stack's. The learned potential is poor for open 4f shells, so it melted Y in place of Eu, and only the DFT relaxation tells the two apart. There Eu is trivalent, with its 4f electrons held in the core, so their levels are left out of the gap. Our DFT code has no PAW file of Eu, Gd or Yb with 4f in the core, so VASP calculated these cells. The undoped ones are our DFT code's.", "check_against_measurements": "This method missed its check: for six elements, differences between mean shifts were 0.32 V off, where 0.25 was allowed and predicting no change gives 0.44. That supports a large change's direction, and not its size. The other quantities are unchecked. No measured shift was compared for Eu. No measured shift was compared for U.", "limits": "There is no silicon channel, gate metal or fixed charge, and the layer was put at the interface by hand. The potentials have no explicit long-range electrostatics. PET-MAD's energies favour large dipoles more than r²SCAN's do, so it probably exaggerates differences between layers. The slab's free faces can set its gap. The melt's height is fixed by an assumed volume for each oxide, which the added thickness mostly repeats.", "note": "This is one small glass. Its step scatters from glass to glass by 0.6 to 1.2 V, depending on the layer, so only the mean of many is a prediction. A state's shares are of its weight inside VASP's PAW spheres, and another division would give other shares.", "zero_of_the_shifts": "The blank only adds HfO₂ to HfO₂, which should shift nothing, yet its vacuum step lies 0.26 ± 0.05 V from that of the stack with no layer, for an unknown cause. So the zero of these shifts is unsure by about that much, and those from the blank were mostly more negative than the measured ones.", "threshold_shift_of_all_cells_V": {"mean": -0.337, "standard_error": 0.071, "cells": 123, "mean_from_the_stack_with_no_layer": -0.099}, "left_out_of_the_mean_because": "the gap was under 0.2 eV", "r2SCAN": {"vacuum_step_hafnia_less_silica_eV": -0.84, "slab_gap_eV": 0.053, "highest_filled_state_shares": {"Si": 0.0, "O": 0.9, "Hf": 0.01, "Eu": 0.09, "U": 0.0}, "lowest_empty_state_shares": {"Si": 0.0, "O": 0.02, "Hf": 0.0, "Eu": 0.0, "U": 0.98}, "threshold_shift_V": -1.181, "largest_force_left_eV_per_angstrom": 0.594, "dopants": {"Eu": {"effective_coordination_number": 5.45, "oxygen_bond_angstrom": 2.313, "share_of_its_oxygens_on_Si": 0.3, "share_of_its_oxygens_on_Hf": 0.67}, "U": {"effective_coordination_number": 4.73, "oxygen_bond_angstrom": 2.038, "share_of_its_oxygens_on_Si": 0.6, "share_of_its_oxygens_on_Hf": 0.2}}, "Si_O_Si_bridges": 40, "oxygens_on_one_Si": 16, "O_O_bonds": 0}, "structure_from_the_learned_potentials": {"cell_angstrom": [10.5, 10.5, 30.0], "elements": "Si O O Si O O Si O O O O O O O O O O O Si Si O Si O O O O Si Si O O Si O O Si Si O Si O Si Si O O O O Si Si O O O O O O O Si Si O O O Si Si Si O O Si O O O Si O O O Si O Hf Hf O Hf O O O Hf O O Hf O O O O O O Hf Hf Hf O O O O Hf O Hf Hf O O Hf Hf O O Hf O Hf Hf O Hf O Hf O Hf O O O O O Hf O O Hf O O O Hf O O O O O O O O O O O Hf O Hf O Eu O Eu Eu O O Eu Eu O O O O O O O Eu O O U O U O", "tags": "11011001011100100110111101100100010001010000011110010010001101101000101011122212211221222112121122221112122112222112111122112212112121122122111211111111111111111111111", "positions_angstrom": [[5.49, 9.653, 11.29], [3.328, 6.768, 10.017], [6.627, 9.704, 5.637], [9.585, 1.538, 12.316], [7.161, 6.079, 12.543], [6.718, 4.893, 7.831], [4.509, 2.993, 8.544], [5.876, 2.942, 9.406], [7.6, 8.615, 7.929], [0.706, 3.387, 15.995], [5.224, 8.291, 12.038], [6.658, 9.647, 10.179], [5.556, 5.339, 5.494], [1.045, 4.351, 6.154], [0.866, 7.695, 10.278], [8.348, 3.036, 8.494], [1.243, 9.675, 5.768], [7.62, 4.66, 10.391], [0.436, 5.379, 12.057], [0.204, 8.68, 6.544], [1.821, 6.279, 12.19], [6.892, 0.917, 13.355], [8.61, 3.304, 16.837], [10.459, 9.969, 16.155], [4.457, 6.346, 7.613], [8.102, 0.938, 12.206], [2.222, 7.365, 11.067], [7.862, 9.688, 6.714], [9.864, 2.401, 6.457], [0.841, 4.43, 10.789], [4.021, 10.445, 8.654], [7.293, 3.114, 6.046], [2.915, 6.08, 5.52], [0.808, 2.948, 10.181], [3.371, 5.82, 8.676], [4.822, 3.277, 6.964], [7.117, 3.914, 9.074], [9.186, 9.272, 10.085], [1.555, 5.878, 6.41], [8.008, 6.022, 11.187], [3.652, 4.265, 9.093], [3.831, 10.454, 5.533], [1.917, 5.953, 7.991], [3.85, 1.557, 8.743], [6.113, 4.17, 6.492], [3.782, 0.182, 15.219], [7.61, 7.182, 10.131], [9.579, 6.117, 11.538], [0.188, 4.843, 13.519], [1.891, 1.73, 6.386], [5.171, 9.845, 7.672], [4.552, 9.349, 14.855], [8.015, 0.734, 7.202], [0.844, 2.901, 6.891], [7.436, 6.384, 14.133], [9.223, 9.119, 6.036], [2.683, 10.059, 7.818], [0.941, 3.118, 8.504], [0.229, 9.053, 9.72], [7.764, 8.669, 9.562], [2.395, 0.167, 6.331], [5.877, 6.568, 14.76], [2.508, 5.583, 18.758], [8.362, 2.306, 7.023], [1.203, 10.239, 10.218], [4.749, 7.971, 5.614], [0.517, 7.113, 6.153], [4.431, 6.442, 5.999], [3.96, 7.099, 16.903], [0.293, 8.938, 8.151], [9.99, 2.23, 10.862], [5.069, 9.499, 6.073], [10.175, 7.184, 20.753], [6.062, 9.038, 20.405], [9.65, 3.896, 14.927], [3.636, 9.042, 22.687], [4.753, 7.293, 22.976], [6.118, 0.29, 24.448], [5.442, 4.217, 16.857], [3.634, 5.547, 22.687], [4.751, 0.292, 22.973], [10.317, 5.462, 18.73], [7.959, 2.396, 19.602], [7.416, 9.036, 24.076], [3.636, 2.044, 22.685], [7.428, 7.534, 20.192], [8.886, 5.539, 22.688], [6.162, 2.036, 22.49], [8.561, 0.286, 24.498], [4.917, 7.287, 20.891], [8.969, 7.057, 18.818], [2.168, 9.04, 24.08], [1.168, 5.466, 20.308], [3.312, 3.794, 24.5], [2.061, 2.136, 10.908], [5.365, 3.829, 20.72], [8.56, 3.785, 24.497], [4.75, 3.795, 22.973], [8.565, 7.288, 24.504], [7.413, 2.035, 24.074], [0.902, 9.016, 20.315], [0.318, 0.465, 12.604], [7.445, 7.279, 17.382], [2.165, 2.042, 24.075], [5.746, 6.175, 16.797], [0.869, 3.793, 24.449], [8.887, 9.036, 22.687], [8.857, 0.444, 19.101], [2.36, 3.697, 20.501], [10.005, 7.288, 22.979], [10.001, 3.787, 22.974], [0.916, 9.031, 22.496], [7.416, 5.537, 24.076], [2.161, 0.172, 20.136], [3.576, 7.283, 19.012], [3.317, 7.295, 24.506], [1.24, 2.021, 20.279], [2.196, 7.372, 20.557], [4.853, 8.968, 18.831], [4.922, 0.304, 20.878], [6.164, 9.034, 22.492], [6.124, 7.288, 24.45], [6.204, 1.897, 20.386], [7.842, 0.381, 17.432], [6.119, 3.791, 24.448], [2.165, 5.543, 24.079], [10.232, 0.33, 20.87], [0.912, 2.036, 22.492], [10.352, 1.87, 18.663], [9.195, 3.727, 18.699], [6.163, 5.538, 22.491], [1.98, 8.68, 18.403], [0.913, 5.536, 22.494], [5.199, 1.95, 18.702], [10.29, 3.723, 20.718], [3.311, 0.294, 24.498], [8.885, 2.035, 22.684], [2.617, 8.662, 12.002], [0.874, 7.287, 24.455], [0.87, 0.292, 24.449], [2.403, 2.12, 18.35], [6.347, 5.732, 20.416], [5.152, 5.879, 18.85], [10.001, 0.287, 22.974], [8.304, 7.681, 14.404], [8.304, 9.16, 15.942], [9.57, 2.408, 13.67], [6.551, 2.272, 16.254], [3.726, 0.336, 18.427], [2.561, 10.343, 16.329], [8.023, 5.102, 14.911], [0.957, 1.509, 16.72], [4.168, 7.66, 13.784], [7.867, 5.172, 19.274], [6.535, 2.304, 14.088], [7.316, 10.446, 14.57], [5.634, 0.384, 12.344], [7.373, 0.058, 20.358], [2.995, 0.696, 13.819], [1.991, 7.907, 14.696], [3.888, 3.83, 18.687], [4.158, 10.049, 10.248], [4.597, 1.194, 16.154], [1.33, 8.38, 16.405], [9.716, 9.062, 18.995], [2.234, 0.3, 11.906], [10.218, 7.421, 16.98]]}, "structure_after_r2SCAN": {"cell_angstrom": [10.5, 10.5, 30.0], "elements": "Si O O Si O O Si O O O O O O O O O O O Si Si O Si O O O O Si Si O O Si O O Si Si O Si O Si Si O O O O Si Si O O O O O O O Si Si O O O Si Si Si O O Si O O O Si O O O Si O Hf Hf O Hf O O O Hf O O Hf O O O O O O Hf Hf Hf O O O O Hf O Hf Hf O O Hf Hf O O Hf O Hf Hf O Hf O Hf O Hf O O O O O Hf O O Hf O O O Hf O O O O O O O O O O O Hf O Hf O Eu O Eu Eu O O Eu Eu O O O O O O O Eu O O U O U O", "tags": "11011001011100100110111101100100010001010000011110010010001101101000101011122212211221222112121122221112122112222112111122112212112121122122111211111111111111111111111", "positions_angstrom": [[5.389, 9.528, 11.274], [3.317, 6.799, 9.985], [6.627, 9.704, 5.637], [9.482, 1.566, 12.24], [7.057, 5.952, 12.44], [6.718, 4.893, 7.831], [4.509, 2.993, 8.544], [5.874, 2.949, 9.406], [7.6, 8.615, 7.929], [0.707, 3.373, 15.878], [5.068, 8.154, 11.973], [6.564, 9.531, 10.179], [5.556, 5.339, 5.494], [1.045, 4.351, 6.154], [0.806, 7.664, 10.233], [8.348, 3.036, 8.494], [1.243, 9.675, 5.768], [7.697, 4.609, 10.373], [0.429, 5.397, 12.059], [0.204, 8.68, 6.544], [1.842, 6.282, 12.134], [6.772, 0.919, 13.242], [8.58, 3.16, 16.627], [10.348, 9.763, 15.925], [4.457, 6.346, 7.613], [8.028, 0.902, 12.146], [2.179, 7.366, 10.994], [7.862, 9.688, 6.714], [9.864, 2.401, 6.457], [0.789, 4.437, 10.786], [4.021, 10.445, 8.654], [7.293, 3.114, 6.046], [2.915, 6.08, 5.52], [0.73, 2.971, 10.148], [3.371, 5.82, 8.676], [4.822, 3.277, 6.964], [7.117, 3.914, 9.074], [9.122, 9.257, 10.088], [1.555, 5.878, 6.41], [8.009, 5.98, 11.159], [3.652, 4.265, 9.093], [3.831, 10.454, 5.533], [1.917, 5.953, 7.991], [3.85, 1.557, 8.743], [6.113, 4.17, 6.492], [3.63, 0.019, 15.089], [7.622, 7.119, 10.08], [9.56, 6.139, 11.58], [0.234, 4.879, 13.527], [1.891, 1.73, 6.386], [5.171, 9.845, 7.672], [4.418, 9.228, 14.636], [8.015, 0.734, 7.202], [0.844, 2.901, 6.891], [7.334, 6.363, 13.997], [9.223, 9.119, 6.036], [2.683, 10.059, 7.818], [0.941, 3.118, 8.504], [0.148, 9.023, 9.705], [7.717, 8.624, 9.556], [2.395, 0.167, 6.331], [5.791, 6.464, 14.642], [2.303, 5.45, 18.522], [8.362, 2.306, 7.023], [1.107, 10.246, 10.198], [4.749, 7.971, 5.614], [0.517, 7.113, 6.153], [4.431, 6.442, 5.999], [3.727, 6.934, 16.628], [0.293, 8.938, 8.151], [9.906, 2.242, 10.786], [5.069, 9.499, 6.073], [9.968, 7.011, 20.5], [5.889, 8.848, 20.168], [9.626, 3.905, 14.878], [3.402, 8.857, 22.413], [4.519, 7.109, 22.701], [5.884, 0.106, 24.174], [5.328, 4.104, 16.628], [3.4, 5.363, 22.413], [4.517, 0.108, 22.699], [10.123, 5.292, 18.51], [7.766, 2.236, 19.399], [7.183, 8.852, 23.802], [3.402, 1.86, 22.411], [7.224, 7.336, 19.96], [8.652, 5.355, 22.413], [5.928, 1.852, 22.215], [8.327, 0.102, 24.224], [4.708, 7.102, 20.633], [8.788, 6.886, 18.622], [1.934, 8.856, 23.806], [0.974, 5.303, 20.078], [3.078, 3.61, 24.225], [1.988, 2.121, 10.869], [5.166, 3.652, 20.445], [8.327, 3.6, 24.223], [4.517, 3.611, 22.699], [8.332, 7.104, 24.23], [7.179, 1.851, 23.8], [0.673, 8.846, 20.104], [0.258, 0.513, 12.532], [7.278, 7.124, 17.187], [1.931, 1.858, 23.801], [5.582, 6.038, 16.647], [0.635, 3.608, 24.175], [8.654, 8.852, 22.412], [8.683, 0.309, 18.953], [2.12, 3.545, 20.258], [9.771, 7.104, 22.705], [9.767, 3.603, 22.7], [0.682, 8.847, 22.222], [7.182, 5.353, 23.802], [1.92, -0.006, 19.973], [3.385, 7.098, 18.846], [3.083, 7.11, 24.232], [1.041, 1.87, 20.078], [1.993, 7.2, 20.346], [4.708, 8.703, 18.581], [4.704, 0.114, 20.58], [5.93, 8.85, 22.218], [5.89, 7.104, 24.175], [6.013, 1.722, 20.146], [7.688, 0.257, 17.285], [5.885, 3.607, 24.173], [1.931, 5.359, 23.805], [10.008, 0.143, 20.632], [0.678, 1.852, 22.217], [10.16, 1.727, 18.488], [9.006, 3.572, 18.554], [5.929, 5.354, 22.217], [1.782, 8.5, 18.234], [0.68, 5.352, 22.219], [5.063, 1.766, 18.449], [10.066, 3.556, 20.476], [3.078, 0.11, 24.224], [8.651, 1.851, 22.409], [2.494, 8.726, 11.895], [0.64, 7.103, 24.18], [0.636, 0.108, 24.175], [2.189, 1.919, 18.192], [6.139, 5.549, 20.177], [4.947, 5.729, 18.615], [9.768, 0.102, 22.7], [8.091, 7.754, 14.076], [8.17, 9.027, 15.836], [9.472, 2.471, 13.564], [6.447, 2.063, 16.101], [3.55, 0.119, 18.327], [2.423, 10.103, 16.171], [8.039, 5.179, 14.816], [0.766, 1.384, 16.517], [3.957, 7.404, 13.717], [7.659, 4.999, 19.036], [6.352, 2.32, 13.879], [7.167, 10.551, 14.55], [5.538, 0.278, 12.294], [7.157, -0.116, 20.124], [2.809, 0.631, 13.726], [1.723, 7.859, 14.447], [3.703, 3.648, 18.386], [4.082, 10.0, 10.233], [4.381, 1.098, 15.974], [1.218, 8.189, 16.24], [9.489, 8.901, 18.778], [2.16, 0.307, 11.825], [10.035, 7.276, 16.782]]}, "run_times": ["melt and quench of 2 cells with the learned potential PET-MAD, 64 runs (167 atoms): 3,577 to 6,317 s each on 4 vCPUs (AMD EPYC, Intel Xeon).", "r²SCAN relaxation in VASP, 128 runs (167 atoms): 1,064 to 16,756 s each on 16 vCPUs (AMD EPYC, Intel Xeon).", "HSE06 single point in VASP, 4 runs (167 atoms): 1,799 to 2,546 s each on 16 vCPUs (AMD EPYC)."]}